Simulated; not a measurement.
{"formula": "Zn2P2S6", "space_group": "C2/m", "property": "point defect", "of": {"defect": "P vacancy"}, "method": {"name": "r²SCAN+rVV10 supercell at one k-point, searched from several starting structures in PBEsol, corrected for its size, and set against HSE06's band edges", "program": "VASP 6.6.1, with our DFT code for the band edges and the permittivity, and pydefect 0.10.1 for the correction"}, "notes": ["Charges from +3 to −3 were calculated, in a supercell of 50 atoms whose images lie 10.2 Å apart. There, at one mean-value k-point, away from Γ, VASP relaxed 22 defect structures with PBEsol, and then, with r²SCAN+rVV10, the best at each charge that the defect held. A relaxation stops, often at its first step in the second functional, once it is predicted to gain under 4 meV more in the first or 8 meV in the second, and that gain is counted. One that runs out of steps may have up to 50 meV left. The size correction (after Kumagai and Oba) uses a static permittivity of 5.0 to 18.0 by axis.", "The remaining notes are on the crystal's structure and ground state.", "The gap in r²SCAN+rVV10 is typically 20 to 30% too narrow, by our tests."], "caution": "Some of these results are doubtful; see the notes after them.", "structure": {"cell": {"a": 5.946, "b": 10.297, "c": 6.758, "beta": 106.93}, "sites": [["Zn", "4g", 0, 0.1674, 0], ["P", "4i", 0.4434, 0, 0.8303], ["S", "4i", 0.2505, 0, 0.2462], ["S", "8j", 0.2474, 0.3345, 0.2474]], "relaxed_in": "r²SCAN+rVV10", "starting_structure": "a calculated one from the Materials Project"}, "values": {"host_band_gap_eV": 3.18, "stable_charges": [1, 0, -1, -3], "transition_levels": [{"charges": "+1/0", "above_valence_band_eV": 1.73, "below_conduction_band_eV": 1.45}, {"charges": "0/-1", "above_valence_band_eV": 1.93, "below_conduction_band_eV": 1.25}, {"charges": "-1/-3", "above_valence_band_eV": 1.99, "below_conduction_band_eV": 1.19}], "formation_energy_with_fermi_level_at_valence_band_top_eV": {"+3": 1.33, "+2": 1.19, "+1": 0.78, "0": 2.51, "-1": 4.44, "-2": 6.75, "-3": 8.42}, "formation_energy_with_fermi_level_in_mid_gap_eV": 2.37, "growth_for_these_energies": {"favours_the_defect": "most", "chemical_potentials_from_elements_at_0_K_eV": {"P": -0.14}, "in_equilibrium_with": ["solid Zn₃P₂S₈ from the Materials Project", "solid Zn₄(P₂S₆)₃ from the Materials Project"]}, "opposite_growth": {"chemical_potentials_from_elements_at_0_K_eV": {"P": -0.02}, "in_equilibrium_with": ["solid ZnS from the Materials Project", "solid PS (structure by analogy)"], "adds_to_formation_energy_eV": 0.12}, "unpaired_electrons": {"+1": 0, "0": 1, "-1": 0, "-3": 0}, "capture_of_a_carrier": {"charge_before": -3, "captures": "hole", "zero_phonon_line_eV": 1.67, "relaxation_energy_eV": 0.23, "mean_phonon_energy_meV": 35, "huang_rhys_factor": 6.5, "classical_barrier_to_nonradiative_capture_eV": 2.25, "emission_peak_if_radiative_eV": 1.44, "emission_width_at_300_K_eV": 0.28}}, "ground_state": {"method": "r²SCAN+rVV10", "program": "our DFT code", "energy_above_hull_meV_per_atom": 0, "magnetic_order": "none"}, "notes_on_the_results": {"notes": ["Aligned by the mean electrostatic potential, HSE06's valence-band top lies 0.43 eV below r²SCAN+rVV10's, and its conduction-band bottom 0.21 eV above r²SCAN+rVV10's, whose gap is 2.54 eV with the supercell's settings. Unless it is said below, a deep level stays put while those edges move, so its depth changes by that edge's shift.", "The level (−1/−3) takes more than one electron at once (negative U), and there the charge −2 lies 0.32 eV higher.", "At a charge of +1, one S atom nearby moves 1.9 Å, into the empty site, and then has 2 S at 2.02 to 2.05 Å and 1 P at 2.24 Å. At a charge of 0, with one unpaired electron and 82% of the atoms' spin on two S, one S atom nearby moves 1.8 Å, into the empty site, and then has 1 S at 2.03 Å and 1 P at 2.13 Å. At a charge of −1, one S atom nearby moves 2.2 Å, into the empty site, and then has 1 S at 2.02 Å and 1 P at 2.15 Å, and 4 atoms have between them formed 1 S–S bond of 2.02 Å and 2 P–S bonds of 2.15 to 2.22 Å. At a charge of −3, one P atom nearby moves 1.1 Å, to lie between two empty sites, and then has 6 S at 2.28 Å.", "At a charge of +3 it or the atoms near it can rearrange, but the best such structure that was found misses being stable by 0.55 eV where it comes nearest: one S atom nearby moves 2.4 Å, into the empty site, and then has 2 S at 1.90 to 2.13 Å, while one other S atom moves 1.2 Å towards the site, and 4 atoms have between them formed 2 S–S bonds of 1.90 to 2.13 Å and 1 P–S bond of 2.13 Å.", "At a charge of −3 the defect can capture a hole from the valence-band top, which frees 1.67 eV. The atoms then move, by 1.2 amu^½ Å in mass-weighted distance, and give 0.23 eV to phonons, so the emission peaks at 1.44 eV. Of that relaxation, 0.15 eV is the correction for the cell's size, mostly for the ions' polarisation beyond it. The motion and its forces are only those within the cell. By the forces that set off that motion, the phonons' mean energy is 35 meV, and so the Huang–Rhys factor is 6.5. That makes the band 0.21 eV wide at half its height in the cold, and 0.28 eV at 300 K. The two states' parabolas cross 2.3 eV up, which is the classical barrier to capture without light. Any error in HSE06's gap passes into these energies. This capture is at the level (−2/−3), 1.67 eV above the valence-band top and 1.51 eV below the conduction-band bottom. That isn't among the levels above, since the state at a charge of −2 misses being stable by 0.32 eV where it comes nearest. In that state, with one unpaired electron and 63% of the atoms' spin on four S, one P atom nearby moves 1.1 Å, to lie between two empty sites, and then has 6 S at 2.25 Å. Stiff modes rule the phonons' mean energy, so the Huang–Rhys factor is a lower bound. In our tests in GaN, this method's emission peaks were 0.15 to 0.9 eV too low.", "At a charge of −3 at least one starting structure didn't settle, or rearranged the whole cell, and is left out.", "With the Fermi level less than 0.37 eV below the conduction-band bottom its energy is below zero, so it would form until it had pushed the Fermi level back.", "The size correction reaches 2.3 eV, so the energy at a charge of −3 is less sure. The charge 0 is stable by only 0.10 eV, which is within this method's error, so it may not be stable at all. At a charge of +1 it has in effect become S on P's site beside a vacancy of S. No barrier to that change was calculated, so a plain vacancy may persist, with other levels. Only the nearest neighbours are listed, so longer bonds may be left out. HSE06 often makes so wide a gap too narrow, by a few tenths of an eV or, in the widest, by over 2 eV, so levels may lie further from one edge or both than is given, and one just inside the true gap may be missed. The edges' error also passes into the formation energies of charged states, and of those with a shallow or localised carrier."], "on_the_method": {"known_error": "This sort of defect wasn't checked systematically, but donors' levels deeper than 0.1 eV were 0.4 eV from measured ones on average, and anion vacancies' 0.6 eV; formation energies were 0.5 eV off for Schottky and Frenkel pairs, nearly all in halides, and a like calculation of neutral oxygen vacancies was 0.8 eV off."}}, "run_times": {"this_property": ["Our DFT code, r²SCAN single point, 2 runs (10 atoms): 4 s (48 k-points) and 12 s (192 k-points) on 4 vCPUs.", "Our DFT code, r²SCAN single point with band energies, 3 runs (10 atoms, 48 k-points): from 10 s (bands at 54 k-points) to 14 s (bands at 119 k-points) on 4 vCPUs, summing to 37 s.", "Our DFT code, HSE06 single point with band energies (10 atoms, 48 k-points, bands at 6 k-points): 75 s on 16 vCPUs (AMD EPYC).", "Our DFT code, r²SCAN single point with band energies (10 atoms, 100 k-points, bands at 4 k-points): 10 s on 4 vCPUs (AMD EPYC).", "Our DFT code, r²SCAN DFPT Γ-point phonons, permittivity and Born charges with their ground state (10 atoms, 84 k-points, further k-points of its own for the field's response): 5 s on one H100 GPU.", "pydefect, finite-size charge corrections, 27 runs: 2 to 3 s each on 4 vCPUs (AMD EPYC), summing to 74 s.", "Its runs, timed or not, include those on the perfect crystal, and any on an element, but not those behind its hull of competing phases."]}}